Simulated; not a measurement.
{"material": "amorphous SiO₂/largely crystalline HfO₂ with an oxide layer of 75% Mg and 25% V", "family": "dipole layers between amorphous silica and largely crystalline hafnia", "design": {"dopant": "V", "codopant": "Mg", "share": 75}, "added_cations_1e14_per_cm2": {"Mg": 5.44, "V": 1.81}, "method": "Learned potentials made this structure. NEP89 quenched the two films, and PET-MAD relaxed them, and then, with every mass set to 25 u, melted the middle of the stack at 5000 K, held it at 3200 K for 4.5 ps, cooled it to 1400 K in 9 ps and then to 100 K, and relaxed it. r²SCAN at 500 eV (PAW, Γ point, dipole correction) then relaxed it for up to 12 steps, towards 0.12 eV/Å. Atoms tagged 0 stayed where the potentials put them, and those tagged 2 moved as one body. The undoped stacks' and crystalline oxides' values were calculated beforehand in the DFT code, with the same PAW files. A threshold shift is the vacuum step of a blank, which is the same stack with a layer of HfO₂, less this stack's.", "check_against_measurements": "This method missed its check: for six elements, differences between mean shifts were 0.32 V off, where 0.25 was allowed and predicting no change gives 0.44. That supports a large change's direction, and not its size. The other quantities are unchecked. No measured shift was compared for V.", "limits": "There is no silicon channel, gate metal or fixed charge, and the layer was put at the interface by hand. The potentials have no explicit long-range electrostatics. PET-MAD's energies favour large dipoles more than r²SCAN's do, so it probably exaggerates differences between layers. The slab's free faces can set its gap. The melt's height is fixed by an assumed volume for each oxide, which the added thickness mostly repeats.", "note": "This is one small glass. Its step scatters from glass to glass by 0.6 to 1.2 V, depending on the layer, so only the mean of many is a prediction. A state's shares are as the DFT code divides it among the atoms, and another division would give other shares.", "zero_of_the_shifts": "The blank only adds HfO₂ to HfO₂, which should shift nothing, yet its vacuum step lies 0.26 ± 0.05 V from that of the stack with no layer, for an unknown cause. So the zero of these shifts is unsure by about that much, and those from the blank were mostly more negative than the measured ones.", "threshold_shift_of_all_cells_V": {"mean": -0.298, "standard_error": 0.081, "cells": 127, "mean_from_the_stack_with_no_layer": -0.029}, "r2SCAN": {"vacuum_step_hafnia_less_silica_eV": 0.213, "slab_gap_eV": 1.55, "highest_filled_state_shares": {"O": 0.93, "Si": 0.0, "Hf": 0.05, "Mg": 0.02, "V": 0.0}, "lowest_empty_state_shares": {"O": 0.27, "Si": 0.01, "Hf": 0.01, "Mg": 0.0, "V": 0.7}, "threshold_shift_V": -1.801, "largest_force_left_eV_per_angstrom": 0.082, "dopants": {"Mg": {"effective_coordination_number": 3.79, "oxygen_bond_angstrom": 1.985, "share_of_its_oxygens_on_Si": 0.78, "share_of_its_oxygens_on_Hf": 0.17}, "V": {"effective_coordination_number": 3.84, "oxygen_bond_angstrom": 1.73, "share_of_its_oxygens_on_Si": 0.33, "share_of_its_oxygens_on_Hf": 0.56}}, "Si_O_Si_bridges": 41, "oxygens_on_one_Si": 14, "O_O_bonds": 0}, "structure_from_the_learned_potentials": {"cell_angstrom": [10.5, 10.5, 29.0], "elements": "O Si O O Si O O O O O O O Si Si O O Si Si O O Si O O O O O O Si Si O Si Si O Si Si Si O Si O O O Si Si O O O O O Si Si O O Si Si O O O O O O Si O O O O Si O O O O Si O O O O Hf O O Hf O O O O O O O Hf O O O O O O Hf O O O O Hf O O O Hf Hf O O Hf Hf O O O O O O O O Hf O Hf O Hf Hf O Hf O Hf O Hf O Hf Hf O Hf O O Hf O Hf Hf O O Hf O Hf O O Mg Mg O O Mg O Mg O Mg V O O O O V O Mg", "tags": "1110101000100111000001001001111110110001010111110001001000010100101100101222221122111122212121221122121111222111111212221222212121112121222112111111111111111111111", "positions_angstrom": [[0.722, 7.979, 12.398], [3.288, 0.739, 13.462], [9.45, 1.532, 13.648], [10.174, 3.996, 5.448], [4.222, 2.083, 16.108], [6.128, 1.006, 5.925], [2.175, 3.998, 10.262], [4.032, 7.667, 8.549], [0.287, 7.834, 7.763], [8.171, 8.088, 8.113], [5.702, 1.161, 10.545], [9.475, 1.37, 5.839], [5.433, 10.312, 6.82], [3.005, 5.21, 9.541], [9.873, 9.0, 10.044], [7.152, 1.068, 12.926], [9.619, 8.668, 8.513], [2.504, 10.096, 7.081], [2.319, 4.42, 5.826], [2.261, 8.677, 6.279], [0.765, 8.012, 6.219], [6.86, 7.134, 10.113], [1.303, 0.606, 6.708], [10.314, 9.224, 5.608], [8.515, 7.194, 12.038], [5.412, 8.695, 6.502], [7.575, 3.194, 5.749], [2.258, 8.488, 12.355], [6.052, 0.354, 11.902], [4.114, 5.646, 10.694], [6.983, 7.706, 11.606], [8.076, 2.392, 13.404], [10.095, 4.278, 10.115], [4.936, 7.294, 7.245], [4.363, 6.183, 12.255], [0.798, 3.387, 10.8], [6.409, 2.52, 8.052], [6.594, 1.3, 9.113], [6.242, 6.45, 7.692], [0.643, 3.82, 12.372], [8.523, 5.543, 8.671], [9.77, 7.652, 13.061], [10.264, 0.127, 6.492], [8.066, 1.26, 9.679], [8.075, 3.647, 12.492], [2.5, 2.01, 12.848], [5.829, 6.896, 12.398], [6.702, 9.326, 11.748], [9.132, 2.937, 6.156], [0.816, 5.0, 6.08], [6.099, 10.469, 8.303], [3.265, 7.303, 12.792], [6.217, 2.586, 6.427], [9.75, 4.507, 8.545], [2.01, 5.242, 14.858], [9.269, 3.171, 7.76], [0.504, 5.069, 7.678], [4.152, 6.164, 6.368], [0.719, 6.55, 5.515], [2.733, 8.775, 10.836], [3.755, 4.588, 6.599], [4.165, 4.973, 13.291], [2.544, 9.824, 8.673], [3.454, 4.271, 8.162], [2.105, 6.621, 9.404], [7.463, 6.754, 8.685], [1.13, 5.796, 17.904], [3.349, 1.257, 15.019], [3.888, 0.28, 6.679], [4.923, 3.544, 6.1], [2.73, 8.226, 9.329], [9.679, 10.195, 7.955], [1.371, 0.558, 19.727], [2.765, 2.333, 21.532], [0.039, 2.324, 21.727], [4.169, 7.574, 22.022], [2.797, 0.576, 23.483], [8.049, 0.576, 23.484], [10.433, 4.186, 18.165], [3.852, 9.33, 17.917], [0.033, 5.821, 21.732], [8.043, 4.075, 23.498], [3.92, 3.934, 19.788], [6.305, 2.401, 17.92], [7.97, 0.365, 15.95], [4.826, 7.21, 15.961], [9.416, 4.071, 22.023], [2.793, 4.073, 23.493], [0.358, 0.57, 23.542], [4.519, 3.675, 16.048], [2.757, 5.819, 21.535], [6.618, 4.096, 19.718], [8.007, 5.819, 21.537], [7.704, 5.878, 19.416], [8.016, 2.335, 21.537], [0.04, 9.319, 21.724], [3.634, 1.909, 17.647], [3.855, 7.546, 19.823], [1.507, 2.324, 23.115], [8.046, 7.572, 23.488], [9.144, 7.604, 19.892], [5.605, 7.579, 23.552], [5.108, 7.558, 17.801], [10.417, 0.483, 18.304], [8.72, 2.153, 17.621], [9.179, 3.919, 19.793], [4.169, 4.075, 22.022], [6.758, 2.327, 23.12], [5.286, 9.324, 21.731], [10.003, 6.117, 13.679], [6.647, 0.547, 19.646], [1.404, 4.049, 19.645], [9.128, 5.874, 18.032], [3.81, 5.729, 17.892], [1.333, 7.572, 19.637], [0.355, 7.572, 23.547], [5.178, 4.217, 18.192], [5.609, 0.575, 23.545], [9.421, 7.57, 22.02], [5.602, 4.075, 23.551], [7.713, 9.236, 19.391], [4.175, 0.577, 22.019], [2.794, 7.572, 23.49], [6.753, 5.824, 23.123], [5.29, 2.328, 21.73], [7.71, 2.357, 19.496], [5.282, 5.827, 21.736], [2.516, 9.261, 19.413], [2.764, 9.323, 21.534], [2.514, 5.851, 19.418], [10.404, 7.593, 18.169], [9.174, 0.68, 19.87], [1.506, 9.32, 23.115], [1.093, 9.377, 17.879], [8.016, 9.322, 21.535], [2.424, 2.288, 19.4], [0.352, 4.071, 23.549], [9.426, 0.572, 22.017], [6.756, 9.324, 23.117], [3.91, 0.609, 19.874], [9.128, 9.314, 17.958], [1.502, 5.819, 23.119], [6.606, 7.553, 19.556], [5.163, 0.369, 18.246], [5.568, 1.113, 16.132], [6.357, 5.747, 17.818], [9.745, 0.489, 9.874], [2.475, 3.987, 13.292], [10.189, 4.414, 16.012], [0.475, 1.812, 10.73], [4.004, 5.591, 15.335], [0.845, 2.289, 17.911], [8.448, 10.381, 14.142], [6.355, 9.302, 17.797], [0.592, 1.716, 12.735], [7.386, 1.814, 16.386], [9.259, 8.781, 13.992], [7.532, 2.768, 14.955], [4.711, 0.336, 12.817], [0.193, 7.192, 16.036], [0.398, 5.732, 15.261], [2.342, 9.898, 13.223], [9.375, 4.943, 12.192]]}, "structure_after_r2SCAN": {"cell_angstrom": [10.5, 10.5, 29.0], "elements": "O Si O O Si O O O O O O O Si Si O O Si Si O O Si O O O O O O Si Si O Si Si O Si Si Si O Si O O O Si Si O O O O O Si Si O O Si Si O O O O O O Si O O O O Si O O O O Si O O O O Hf O O Hf O O O O O O O Hf O O O O O O Hf O O O O Hf O O O Hf Hf O O Hf Hf O O O O O O O O Hf O Hf O Hf Hf O Hf O Hf O Hf O Hf Hf O Hf O O Hf O Hf Hf O O Hf O Hf O O Mg Mg O O Mg O Mg O Mg V O O O O V O Mg", "tags": "1110101000100111000001001001111110110001010111110001001000010100101100101222221122111122212121221122121111222111111212221222212121112121222112111111111111111111111", "positions_angstrom": [[0.69, 7.571, 12.27], [3.188, 0.346, 13.384], [9.353, 1.128, 13.36], [10.174, 3.996, 5.448], [4.283, 1.463, 16.016], [6.128, 1.006, 5.925], [2.155, 3.95, 10.248], [4.032, 7.667, 8.549], [0.287, 7.834, 7.763], [8.171, 8.088, 8.113], [5.702, 1.009, 10.529], [9.475, 1.37, 5.839], [5.433, 10.312, 6.82], [2.998, 5.161, 9.536], [9.85, 8.98, 10.048], [6.945, 0.88, 12.943], [9.619, 8.668, 8.513], [2.504, 10.096, 7.081], [2.319, 4.42, 5.826], [2.261, 8.677, 6.279], [0.765, 8.012, 6.219], [6.836, 7.082, 10.105], [1.303, 0.606, 6.708], [10.314, 9.224, 5.608], [8.488, 6.925, 12.042], [5.412, 8.695, 6.502], [7.575, 3.194, 5.749], [2.183, 8.182, 12.299], [5.966, 0.135, 11.865], [4.143, 5.534, 10.643], [6.98, 7.501, 11.641], [8.02, 2.084, 13.366], [10.087, 4.202, 10.107], [4.936, 7.294, 7.245], [4.368, 5.95, 12.245], [0.799, 3.266, 10.74], [6.409, 2.52, 8.052], [6.594, 1.3, 9.113], [6.242, 6.45, 7.692], [0.636, 3.56, 12.334], [8.523, 5.543, 8.671], [9.789, 7.298, 13.058], [10.264, 0.127, 6.492], [8.064, 1.298, 9.67], [8.017, 3.378, 12.502], [2.465, 1.672, 12.809], [5.823, 6.681, 12.399], [6.77, 9.14, 11.834], [9.132, 2.937, 6.156], [0.816, 5.0, 6.08], [6.099, 10.469, 8.303], [3.24, 7.046, 12.72], [6.217, 2.586, 6.427], [9.75, 4.507, 8.545], [2.063, 4.753, 14.773], [9.269, 3.171, 7.76], [0.504, 5.069, 7.678], [4.152, 6.164, 6.368], [0.719, 6.55, 5.515], [2.661, 8.658, 10.825], [3.755, 4.588, 6.599], [4.185, 4.67, 13.186], [2.544, 9.824, 8.673], [3.454, 4.271, 8.162], [2.112, 6.568, 9.358], [7.463, 6.754, 8.685], [1.18, 5.046, 17.775], [3.313, 0.736, 14.952], [3.888, 0.28, 6.679], [4.923, 3.544, 6.1], [2.708, 8.188, 9.305], [9.679, 10.195, 7.955], [1.436, -0.193, 19.611], [2.826, 1.57, 21.409], [0.101, 1.562, 21.604], [4.23, 6.812, 21.9], [2.859, -0.187, 23.36], [8.11, -0.186, 23.361], [10.479, 3.433, 18.029], [3.928, 8.617, 17.798], [0.094, 5.058, 21.608], [8.104, 3.313, 23.375], [3.962, 3.225, 19.671], [6.359, 1.685, 17.811], [8.009, -0.196, 15.725], [4.956, 6.587, 15.868], [9.477, 3.309, 21.9], [2.854, 3.31, 23.37], [0.42, -0.193, 23.419], [4.602, 3.04, 15.932], [2.818, 5.056, 21.412], [6.671, 3.361, 19.616], [8.068, 5.056, 21.414], [7.767, 5.14, 19.302], [8.077, 1.572, 21.414], [0.101, 8.557, 21.601], [3.722, 1.266, 17.556], [3.931, 6.783, 19.679], [1.568, 1.561, 22.992], [8.107, 6.81, 23.365], [9.203, 6.848, 19.776], [5.666, 6.816, 23.429], [5.206, 6.868, 17.717], [10.508, -0.281, 18.187], [8.776, 1.515, 17.493], [9.245, 3.173, 19.672], [4.23, 3.313, 21.899], [6.819, 1.564, 22.996], [5.347, 8.561, 21.608], [10.004, 5.749, 13.626], [6.703, -0.17, 19.521], [1.443, 3.295, 19.505], [9.182, 5.118, 17.908], [3.851, 4.992, 17.707], [1.412, 6.808, 19.541], [0.416, 6.81, 23.424], [5.233, 3.498, 18.093], [5.67, -0.187, 23.422], [9.482, 6.808, 21.897], [5.663, 3.313, 23.428], [7.788, 8.524, 19.271], [4.236, -0.185, 21.896], [2.855, 6.81, 23.367], [6.814, 5.062, 23.0], [5.352, 1.565, 21.607], [7.769, 1.633, 19.388], [5.344, 5.064, 21.613], [2.598, 8.511, 19.295], [2.825, 8.56, 21.411], [2.577, 5.09, 19.28], [10.468, 6.846, 18.099], [9.234, -0.07, 19.731], [1.567, 8.557, 22.992], [1.178, 8.61, 17.786], [8.077, 8.56, 21.412], [2.472, 1.544, 19.287], [0.413, 3.308, 23.426], [9.487, -0.191, 21.894], [6.817, 8.562, 22.994], [3.974, -0.136, 19.74], [9.203, 8.574, 17.842], [1.563, 5.057, 22.996], [6.686, 6.835, 19.435], [5.237, -0.341, 18.113], [5.608, 0.481, 15.97], [6.412, 5.022, 17.722], [9.7, 0.454, 9.868], [2.536, 3.643, 13.182], [10.259, 3.789, 15.829], [0.518, 1.698, 10.582], [4.03, 4.998, 15.398], [0.906, 1.53, 17.768], [8.325, 9.964, 13.83], [6.438, 8.604, 17.679], [0.553, 1.488, 12.618], [7.443, 1.218, 16.276], [9.371, 8.468, 13.98], [7.606, 2.346, 14.966], [4.566, -0.058, 12.641], [0.237, 6.584, 15.985], [0.428, 5.167, 15.157], [2.192, 9.553, 13.202], [9.31, 4.657, 12.15]]}, "run_times": ["melt and quench of 2 cells with the learned potential PET-MAD, 64 runs (163 atoms): 3,228 to 6,364 s each on 4 vCPUs (AMD EPYC, Intel Xeon).", "r²SCAN relaxation, 128 runs (163 atoms): 107 to 753 s each on 16 vCPUs (AMD EPYC, Intel Xeon).", "HSE06 single point, 4 runs (163 atoms): 547 to 902 s each on 16 vCPUs (AMD EPYC, Intel Xeon)."]}